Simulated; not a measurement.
{"formula": "Li2AgGe", "space_group": "R-3m", "property": "Bader charges", "method": {"name": "r²SCAN, with Bader's analysis of the density", "program": "our DFT code", "known_error": "In our tests on over 100 crystals, our DFT code's and VASP's mean charges of an element differed by 0.01 e in the median, and by about 0.3 e at most, in perchlorates, where our DFT code's match a calculation with all the electrons."}, "notes": ["A Bader charge is not an oxidation state: in a salt it's usually smaller, and in an alloy it also counts how the atoms share the space.", "Our own script averages the atoms' charges, and gives any maximum of the density on a bond between two like atoms of a non-metal or metalloid to those atoms.", "Electrons between the atoms, as in an electride, count as an atom's unless the density has a maximum there."], "caution": "The crystal's structure or ground state is in some doubt; see the notes after the results.", "values": {"mean_charges_e": {"Li": 0.86, "Ag": -0.75, "Ge": -0.96}, "mean_basin_volumes_Å3": {"Li": 3.6, "Ag": 26.0, "Ge": 27.6}}, "structure": {"cell": {"a": 4.444, "c": 42.676}, "sites": [["Li", "6c", 0, 0, 0.0927], ["Li", "6c", 0, 0, 0.1542], ["Li", "6c", 0, 0, 0.3421], ["Li", "6c", 0, 0, 0.4034], ["Ag", "6c", 0, 0, 0.2805], ["Ag", "6c", 0, 0, 0.4649], ["Ge", "6c", 0, 0, 0.0297], ["Ge", "6c", 0, 0, 0.2166]], "relaxed_in": "r²SCAN", "starting_structure": "a measured one from the Crystallography Open Database"}, "ground_state": {"method": "r²SCAN", "program": "our DFT code", "energy_above_hull_meV_per_atom": 0, "magnetic_order": "none"}, "notes_on_the_results": {"notes": ["The remaining notes are on the crystal's structure and ground state.", "Only estimates put some other structures of this formula higher, so one may still be lower. They rest partly on a stored DFT result in our DFT code's r²SCAN+rVV10, shifted by a fit to the scale of our DFT code's r²SCAN, and partly on a structure that a learned potential relaxed, and DFT didn't."]}, "run_times": {"this_property": ["Our DFT code, r²SCAN single point with Bader charges (16 atoms, 432 k-points): 9 s on 16 vCPUs (AMD EPYC)."]}}